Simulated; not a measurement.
{"formula": "Ag2ZnZr2F14", "space_group": "C2/m", "property": "surface energy and band edges", "of": {"face": "(1 1 1)", "terminations": ["F, with Zn at 0.12 Å beneath it as cut", "F, with F at 0.17 Å and Zr at 0.49 Å beneath it as cut"]}, "method": {"name": "r²SCAN on a slab", "program": "dft"}, "notes": ["The slab's two sides differ, so its energy and stress are their means, and any pair of numbers is in the order of the terminations.", "The slab is bare and stoichiometric. A learned potential (PET-OMat) chose its cut and starting positions, from which r²SCAN relaxed it, with its middle held.", "The remaining notes are on the crystal's structure and ground state.", "r²SCAN can choose the wrong magnetic order, or give one to a crystal that really has none."], "caution": "Some of these results are doubtful; see the notes after them.", "values": {"mean_surface_energy_J_per_m2": null, "ionisation_energy_eV": null, "electron_affinity_eV": null}, "structure": {"cell": {"a": 9.021, "b": 6.643, "c": 9.157, "beta": 91}, "sites": [["Ag", "4i", 0.1915, 0, 0.3881], ["Zn", "2a", 0, 0, 0], ["Zr", "4i", 0.392, 0, 0.7946], ["F", "2b", 0, 0.5, 0], ["F", "2c", 0, 0, 0.5], ["F", "4i", 0.1926, 0, 0.8866], ["F", "4i", 0.4011, 0, 0.2871], ["F", "8j", 0.0847, 0.202, 0.1428], ["F", "8j", 0.1835, 0.32, 0.3796]], "relaxed_in": "r²SCAN", "starting_structure": "a calculated one from the Materials Project", "slab": {"atoms": 190, "thickness_A": 23.0, "surface_cell": {"a": 10.8, "b": 11.2, "gamma": 80.4}}}, "ground_state": {"method": "r²SCAN", "program": "dft", "energy_above_hull_meV_per_atom": 7, "magnetic_order": "antiferromagnetic"}, "notes_on_the_results": {"notes": ["More than 3.5 Å below the face, neighbouring atoms move 0.5 Å against each other as the slab relaxes, so it may no longer be a piece of this crystal. So its figures are unreliable, and none is given as a value.", "The cut breaks 5.0 Zr–F (2.07 to 2.10 Å) and 3.4 Zn–F (2.01 to 2.04 Å) bonds per nm², besides 5.0 Ag–F (2.67 to 2.78 Å) contacts, for the two new faces together.", "The remaining notes are on the crystal's structure and ground state.", "Without a U, the gap in r²SCAN of a compound with moments on an open d shell can be several times too narrow."], "on_the_method": {"known_error": "None applies, since it gives no value."}}, "run_times": {"this_property": ["The learned potential PET-OMat, first guess at the structure, which DFT may not use (38 atoms): 11 s on 4 vCPUs (AMD EPYC).", "The learned potential PET-OMat, screening and relaxations of candidate slabs, 6 runs: from 11 s (at most 96 atoms) to 10 min (at most 200 atoms, 9 faces) on 16 vCPUs, summing to 23 min.", "r²SCAN relaxation in a fixed cell, 9 runs (spin-polarised, cell with vacuum): from 2.0 min (76 atoms, 6 k-points, 10 steps) to 10 min (114 atoms, 28 k-points, 8 steps) on 16 vCPUs (AMD EPYC), summing to 53 min.", "r²SCAN relaxation in a fixed cell (114 atoms, 28 k-points, spin-polarised, cell with vacuum, 7 steps): 11 min on 32 vCPUs (AMD EPYC).", "r²SCAN single point, 17 runs (spin-polarised): from 24 s (38 atoms, 24 k-points) to 9.6 min (190 atoms, 12 k-points, cell with vacuum) on 16 vCPUs (AMD EPYC), summing to 59 min.", "r²SCAN single point, 6 runs (spin-polarised, cell with vacuum): from 5.2 min (114 atoms, 50 k-points) to 11 min (114 atoms, 40 k-points) on 32 vCPUs (AMD EPYC), summing to 53 min.", "r²SCAN single point with band energies, 3 runs (spin-polarised): from 17 s (38 atoms, 16 k-points, bands at 1 k-point) to 15 min (190 atoms, 12 k-points, bands at 14 k-points, cell with vacuum) on 16 vCPUs (AMD EPYC), summing to 27 min.", "r²SCAN single point with band energies (114 atoms, 50 k-points, bands at 22 k-points, spin-polarised, cell with vacuum): 6.1 min on 32 vCPUs (AMD EPYC).", "HSE06 single point with band energies (38 atoms, 16 k-points, bands at 3 k-points, spin-polarised): 96 s on 32 vCPUs (AMD EPYC).", "HSE06 single point, 3 runs (spin-polarised, cell with vacuum): from 2.8 h (114 atoms, 4 k-points) to 5.6 h (76 atoms, 8 k-points) on 32 vCPUs, summing to 14 h.", "HSE06 single point, with its SCF unconverged, 2 runs (76 atoms, 8 k-points, spin-polarised, cell with vacuum): 16 to 20 min each on 32 vCPUs (AMD EPYC).", "HSE06 single point, unfinished (76 atoms, 8 k-points, spin-polarised, cell with vacuum): 20 h on 32 vCPUs (AMD EPYC).", "r²SCAN single point, 6 runs (spin-polarised): from 26 s (38 atoms, 24 k-points) to 11 min (190 atoms, 9 k-points, cell with vacuum) on 16 vCPUs (AMD EPYC), summing to 27 min.", "r²SCAN relaxation in a fixed cell, 2 runs (spin-polarised, cell with vacuum): 4.1 min (114 atoms, 4 k-points, 9 steps) and 29 min (190 atoms, 6 k-points, 12 steps) on 16 vCPUs (AMD EPYC).", "r²SCAN single point with band energies (190 atoms, 9 k-points, bands at 14 k-points, spin-polarised, cell with vacuum): 15 min on 16 vCPUs (AMD EPYC).", "Together these used 1203 vCPU-hours.", "These runs were for 8 cuts of its faces together."]}}